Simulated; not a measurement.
{"formula": "Rb2TlNi2F7", "space_group": "I4/mmm", "property": "band gap", "method": {"name": "HSE06, without phonons or spin–orbit coupling, but for the values that name the coupling", "program": "dft", "known_error": "In our tests on 44 magnetic insulators of 3d metals, HSE06 missed the measured gap, mostly an edge of absorption, by 0.7 eV on average, and was usually too wide."}, "notes": ["Whether the gap is direct is judged in the zone of the magnetic cell, which is twice as large as the crystal's primitive cell and folds its bands.", "Excitations within a partly filled d shell can absorb light far below this gap.", "That is with the moments along c, and is only an estimate, since a magnet's band edges may be other states in the two methods.", "The remaining notes are on the crystal's structure and ground state.", "r²SCAN+U can choose the wrong magnetic order, or give one to a crystal that really has none."], "structure": {"cell": {"a": 4.092, "c": 21.898}, "sites": [["Rb", "4e", 0, 0, 0.1852], ["Tl", "2a", 0, 0, 0], ["Ni", "4e", 0, 0, 0.4063], ["F", "2b", 0, 0, 0.5], ["F", "4e", 0, 0, 0.3152], ["F", "8g", 0, 0.5, 0.0944]], "relaxed_in": "r²SCAN+U (U = 2.4 eV on Ni)", "starting_structure": "a calculated one from the Alexandria database"}, "values": {"band_gap_eV": 5.04, "gap_type": "direct", "least_direct_gap_eV": 5.04, "band_gap_with_spin_orbit_eV": 5.01, "sizes_of_the_largest_moments_within_atomic_spheres_μB": {"Ni": 1.75}}, "ground_state": {"method": "r²SCAN+U", "program": "dft", "energy_above_hull_meV_per_atom": 17, "band_gap_eV": 4.09, "band_gap_with_spin_orbit_eV": 4.06, "magnetic_order": "antiferromagnetic"}, "notes_on_the_results": {"notes": ["The gap with spin–orbit coupling is HSE06's, less the 0.03 eV that the coupling takes from the gap in r²SCAN+U on this structure."]}, "run_times": {"this_property": ["HSE06 single point with band energies (24 atoms, 20 k-points, bands at 4 k-points, spin-polarised): 66 s on 16 vCPUs (Intel Xeon)."]}}